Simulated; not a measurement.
{"formula": "KIn3S5", "space_group": "C2/m", "property": "Bader charges", "method": {"name": "r²SCAN, with Bader's analysis of the density", "program": "our DFT code", "known_error": "In our tests on over 100 crystals, our DFT code's and VASP's mean charges of an element differed by 0.01 e in the median, and by about 0.3 e at most, in perchlorates, where our DFT code's match a calculation with all the electrons."}, "notes": ["Sites are numbered by element in the order of the structure's list, and are given only where an element's atoms differ by 0.05 e or more.", "A Bader charge is not an oxidation state: in a salt it's usually smaller, and in an alloy it also counts how the atoms share the space.", "Our own script averages the atoms' charges, and gives any maximum of the density on a bond between two like atoms of a non-metal or metalloid to those atoms.", "The remaining notes are on the crystal's structure and ground state.", "The gap in r²SCAN is typically 20 to 30% too narrow, by our tests."], "structure": {"cell": {"a": 20.631, "b": 3.86, "c": 12.977, "beta": 122.62}, "sites": [["K", "4i", 0.2449, 0, 0.3104], ["In", "2a", 0, 0, 0], ["In", "2c", 0, 0, 0.5], ["In", "4i", 0.3362, 0, 0.0966], ["In", "4i", 0.4538, 0, 0.6971], ["S", "4i", 0.0709, 0, 0.8881], ["S", "4i", 0.1163, 0, 0.4528], ["S", "4i", 0.2365, 0, 0.8689], ["S", "4i", 0.4107, 0, 0.8416], ["S", "4i", 0.4373, 0, 0.3438]], "relaxed_in": "r²SCAN", "starting_structure": "a calculated one from the Open Quantum Materials Database"}, "values": {"mean_charges_e": {"K": 0.85, "In": 1.43, "S": -1.03}, "charges_of_unlike_sites_e": {"In1": 1.46, "In2": 1.45, "In3": 1.45, "In4": 1.4, "S1": -1.03, "S2": -1.1, "S3": -1.03, "S4": -1.01, "S5": -0.97}, "mean_basin_volumes_Å3": {"K": 22.9, "In": 15.6, "S": 29.3}}, "ground_state": {"method": "r²SCAN", "program": "our DFT code", "energy_above_hull_meV_per_atom": 0, "magnetic_order": "none"}, "run_times": {"this_property": ["Our DFT code, r²SCAN single point with Bader charges (18 atoms, 120 k-points): 15 s on 16 vCPUs (Intel Xeon)."]}}